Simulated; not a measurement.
{"material": "amorphous Zn₀.₈La₀.₂O₁.₁ on monolayer MoSe₂", "family": "amorphous insulators on monolayer channels", "design": {"channel": "MoSe2", "host": "Zn", "guest": "La", "share": 0.2, "nitrogen": 0}, "what": "band alignment of amorphous Zn₀.₈La₀.₂O₁.₁ and monolayer MoSe₂, as the mean of 16 stacks", "method": "A stack is periodic, with one perfect trigonal prismatic sheet of 12 formula units between the two faces of a film of the insulator. The film was melted and quenched alone by the learned potential PET-MAD, with every mass set to 25 u, and four hydrogens on each face, which extra anions balance (two H₂O in an oxide). Restraints kept it within 21 Å, the anions apart, and each hydrogen on an anion near its face. That potential, with D3's dispersion, laid the sheet on the film and set the stack's height. Then r²SCAN+rVV10 relaxed its atoms for up to about eight steps at Γ, and r²SCAN at one other k-point lined up the sheet and the film's middle by the potentials at their atoms. The insulator's edges are medians over 6 cells of the glass alone, which PET-MAD quenched and r²SCAN relaxed. They are from PBE0 with 1/ε∞ of exact exchange, in one snapshot of PET-MAD's zero-point and 300 K vibrations. The sheet is cut from the 2H crystal, as r²SCAN+rVV10 relaxes that. Its edges are the free sheet's in HSE06, each moved as spin–orbit coupling moves r²SCAN's. The code is our DFT code, but for the crystal, the spin–orbit shifts and the glass's ε∞, which are VASP's. The optical permittivity is from r²SCAN in VASP.", "check_against_measurements": {"summary": "This method failed its check, against 20 barriers for holes by photoemission on MoS₂ and WS₂ of one or more layers. A change of insulator was 1.31 eV off (root mean square), where 0.5 was allowed and predicting no change gives 1.28. The values were 1.0 eV off, and the worst, one each of TiO₂ and ZnO, 2.5 eV. Three changes of channel on silica were 0.95 eV off, against 0.57. Six conduction edges by internal photoemission were from 0.4 eV too low to 1.4 eV too high. These figures are from before hydrogen was tethered to the anions in the melt. The channel's gap, which the barrier for electrons subtracts, is unchecked, as are the density, the permittivity and the bonds.", "properties": {}}, "caveats": ["The barriers rest on the dipoles of the film's faces, which the potential and the assumed amount of hydrogen set, and the standard errors leave that out. The potential feels no long-range field, and nothing keeps a film unpolarised. So a stack's barriers are for the film's middle, between faces whose own can differ by 2 eV. An insulator that is grown on a sheet may meet it quite differently, and its screening of the sheet's gap isn't included.", "A stack has a gap if r²SCAN gives it over 0.3 eV at its one k-point. The others are averaged in, and the mean is unsound if they are the majority.", "By our own rule, a cell is partly crystallised if its cations' strongest Bragg peak is over half a perfect crystal's. Glassy ones have 0.15 to 0.4 of it, and some lie between.", "The hybrid's gaps of these glasses can miss those of real films by about 2 eV either way. Silica's is 9.9 eV against a measured 8.9 (Afanas'ev and Stesmans, 2000).", "The quick quench leaves defects in some films, such as molecules of water, or silicon with under four anions."], "percent_of_stacks_with_a_gap": 100.0, "channel_gap_ev": 1.799, "values": {"electron_barrier_ev": 1.01, "hole_barrier_ev": 0.829, "insulator_gap_ev": 3.637, "density_g_cm3": 5.59, "optical_permittivity": 4.07}, "standard_errors_of_sampling": {"electron_barrier_ev": 0.106, "hole_barrier_ev": 0.103, "insulator_gap_ev": 0.066, "density_g_cm3": 0.044, "optical_permittivity": 0.037}, "standard_deviation_between_stacks_ev": 0.393, "with_the_glass_edges_from": {"r2scan": {"electron_barrier_ev": 0.447, "hole_barrier_ev": -0.29}, "hse06": {"electron_barrier_ev": 0.768, "hole_barrier_ev": 0.53}, "dielectric_dependent_pbe0_at_rest": {"electron_barrier_ev": 1.075, "hole_barrier_ev": 0.918}}, "partly_crystallised_but_counted_with_the_rest": {"stacks": "0 of 16", "cells_of_the_glass": "0 of 6"}, "estimate_for_four_sheets": {"how": "No such stack was calculated. Four free sheets' edges are placed by the potentials at their outermost sheet's atoms, in the monolayer's line-up. They are from a 6×6 k-mesh, which can widen the gap by about 0.1 eV.", "electron_barrier_ev": 1.049, "hole_barrier_ev": 1.05, "channel_gap_ev": 1.539}, "definitions": "The barrier for holes is the channel's valence edge less the insulator's, and that for electrons is the insulator's conduction edge less the channel's. By our own rule, the glass's valence edge passes over one filled level for every 20 anions, which in oxides usually puts it 0.2 to 0.7 eV under the highest, and with nitrogen can put it further. Its conduction edge passes over up to as many empty levels that are spread over fewer than ten atoms.", "run_times": ["r²SCAN and HSE06 on the channel in our DFT code, 2 runs (3 to 12 atoms): 10 to 58 s each on 16 vCPUs (AMD EPYC).", "melt, quench and vibrations of the glass with PET-MAD, 6 runs (126 atoms): 1,980 to 3,028 s each on 4 vCPUs (AMD EPYC).", "r²SCAN relaxation of the glass in our DFT code, 6 runs (126 atoms): 146 to 790 s each on 16 vCPUs (AMD EPYC).", "levels of the glass in our DFT code, once with HSE06 and twice with dielectric-dependent PBE0, 6 runs (126 atoms): 514 to 876 s each on 16 vCPUs (AMD EPYC).", "melt and quench of the film with PET-MAD, 16 runs (159 atoms): 1,170 to 3,720 s each on 4 vCPUs (AMD EPYC, Intel Xeon).", "relaxation of the sheet on the film with PET-MAD and D3, 16 runs (195 atoms): 300 to 738 s each on 4 vCPUs (AMD EPYC, Intel Xeon).", "r²SCAN+rVV10 relaxation of the stack in our DFT code, 16 runs (195 atoms): 84 to 333 s each on 16 vCPUs (AMD EPYC, Intel Xeon)."]}